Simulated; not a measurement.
{"formula": "C16H16BLiO20", "space_group": "I-4", "property": "orbital make-up of the electronic states", "method": {"name": "r²SCAN+rVV10, with Löwdin's projections of the states", "program": "our DFT code", "known_error": "In our tests on 61 crystals, our DFT code and VASP agreed within 0.05 eV on a centre and 1 point on a share nine times in ten, but another choice of orbitals often changes a share by 10 to 60% of itself, and typically moves a centre by 0.1 eV, or by 0.3 for an early metal's d and 0.7 for a metal's p."}, "notes": ["Our DFT code projects the states on free atoms' orbitals, made orthogonal by Löwdin's method, and our own script averages over energy, so counts and shares are approximate.", "A shell's centre is the mean energy of the middle 80% of its filled states, over all its element's atoms, and its marks are the means around their 10% and 90% points. Its count includes its share of the bonds, so a formally empty shell has one too.", "What a shell has below the lowest energy that is counted, as in the 2s bands of N, O and F, is left out, so its count can be short.", "Energies are from the valence-band top, and states are counted down to −12 eV. A shell may have gaps between its marks, so its centre is a mean and needn't be a level. Weight in a distant band can pull a mark far out, and the centre too.", "The shares of the highest filled and the lowest empty state are means over any states that are degenerate with them. Those within 0.3 eV can differ, since a flatter band nearby can outweigh that state.", "The rest of the states lies in shells that aren't named, such as most elements' outer s, or in no orbital, as between the atoms. Most metals' empty p shells aren't projected on, so their neighbours' counts and shares take in part of that weight.", "The remaining notes are on the crystal's structure and ground state.", "In a crystal of molecules, the gap in r²SCAN+rVV10 was typically 35 to 45% narrower than by G₀W₀ in our tests."], "values": {"filled_shells": {"H 1s": {"electrons_per_atom": 0.7, "centre_eV": -4.61, "lower_mark_eV": -9.1, "upper_mark_eV": -0.9}, "B 2p": {"electrons_per_atom": 1.1, "centre_eV": -7.36, "lower_mark_eV": -8.9, "upper_mark_eV": -2.8}, "C 2p": {"electrons_per_atom": 2.3, "centre_eV": -5.39, "lower_mark_eV": -9.8, "upper_mark_eV": -2.1}, "O 2p": {"electrons_per_atom": 4.6, "centre_eV": -3.7, "lower_mark_eV": -8.6, "upper_mark_eV": -0.8}}, "shares_within_0.3_eV_of_the_valence_band_top_percent": {"O 2p": 85, "C 2p": 7, "H 1s": 1, "the rest": 7}, "shares_within_0.3_eV_of_the_conduction_band_bottom_percent": {"O 2p": 48, "C 2p": 47, "B 2p": 1, "the rest": 4}, "shares_of_the_highest_filled_state_percent": {"O 2p": 87, "C 2p": 6, "the rest": 6}, "shares_of_the_lowest_empty_state_percent": {"O 2p": 48, "C 2p": 47, "H 1s": 1, "B 2p": 1, "the rest": 4}}, "structure": {"cell": {"a": 10.052, "c": 10.541}, "sites": [["Li", "2a", 0, 0, 0], ["H", "8g", 0.0468, 0.1779, 0.2974], ["H", "8g", 0.0798, 0.8376, 0.6126], ["H", "8g", 0.0755, 0.6945, 0.7929], ["H", "8g", 0.19, 0.8002, 0.8757], ["B", "2c", 0, 0.5, 0.25], ["C", "8g", 0.0552, 0.5526, 0.4541], ["C", "8g", 0.1498, 0.166, 0.326], ["C", "8g", 0.168, 0.8003, 0.1484], ["C", "8g", 0.1662, 0.753, 0.7858], ["O", "8g", 0.0839, 0.5808, 0.3343], ["O", "8g", 0.0767, 0.8602, 0.0996], ["O", "8g", 0.1059, 0.6003, 0.5466], ["O", "8g", 0.1623, 0.226, 0.7447], ["O", "8g", 0.1875, 0.2828, 0.3982]], "relaxed_in": "r²SCAN+rVV10", "starting_structure": "a measured one from the Crystallography Open Database"}, "ground_state": {"method": "r²SCAN+rVV10", "program": "our DFT code", "energy_above_hull_meV_per_atom": 187, "magnetic_order": "none"}, "notes_on_the_results": {"notes": ["The remaining notes are on the crystal's structure and ground state.", "Its volume ends 6% smaller than in the measured structure from which it began. The calculation leaves out thermal and zero-point expansion."]}, "run_times": {"this_property": ["Our DFT code, r²SCAN+rVV10 single point with density of states (54 atoms, 4×4×4 k-mesh, 8×8×8 k-mesh for the density of states): 1.9 min on 16 vCPUs (AMD EPYC)."]}}